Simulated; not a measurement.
{"series": "Ru(PF3)4* → Ru(PF3)3* + PF3*, on the clean faces of conductors", "what_changes": "the face", "about": "These values are gathered from the members' own records, and the series may have further members that aren't given here. A pair of members is compared in the methods that have both. The methods disagree on it if two put it in opposite orders, each by more than any stated margin, and it's otherwise too close to tell if one is within that margin. Signs are counted likewise. A percentage is null where the mean size is within the margin. Agreement between methods doesn't show that they're right.", "quantities": [{"quantity": "the reaction's energy, in eV"}, {"quantity": "the barrier, as the rise from the reactants to the highest of them, the top and the products, in eV", "methods_and_checks": ["Plane-wave PAW DFT. rev-vdW-DF2 made the structures and vibrations, from starts that learned potentials proposed, and r²SCAN+rVV10, optB88-vdW and RPBE are single points on those structures. optB88-vdW is close kin to rev-vdW-DF2, so their agreement shows little, and RPBE has no dispersion, so it binds large fragments too weakly. A star marks what is adsorbed. Each fragment is alone in its cell on a clean face, where a film that grows is crowded and rough. Energies are electronic, with no zero-point energy unless they say so. Against 15 barriers of small molecules on Ru, Rh, Ir and NiAl, derived from measurements (three are those of functionals that match molecular beams, one of them RPBE), the mean absolute error was 0.41 eV (46% of the mean size) in rev-vdW-DF2, 0.50 (55%) in r²SCAN+rVV10, 0.35 (39%) in optB88-vdW and 0.16 (18%) in RPBE. On average rev-vdW-DF2 put the 7 from the gas 0.56 eV (77%) too low, the 5 splittings on the surface 0.29 eV (31%) too low and the 3 recombinations 0.28 eV (22%) too high. In rev-vdW-DF2, 29 differences between them of over 0.2 eV (0.87 on average) were 58% off, and 86% had the right sign. So rev-vdW-DF2 missed our pass mark (0.2 eV and 25%, with differences under 50% off and 85% right in sign). RPBE met it. Trends between faces are barely tested. No measured case had a halogen, a precursor or a large ligand, or was on Mo or a silicide. In all 26 whole reactions that were checked against tabulated enthalpies (of metal halides, carbonyls and RuO₄), all four methods put the way from the gaseous precursor to the film too far uphill, by a mean 1.6 to 1.9 eV a molecule (47% to 57% of the mean size). Their spread doesn't show this error, and how it's shared among the steps is unknown."], "members": [{"member": "CsCl-type RuSi(110)", "note": "On a rigid slab the saddle has no imaginary mode, so its lowest one is left out of the rates.", "rev-vdW-DF2": 0.01, "r²SCAN+rVV10": 0.01, "optB88-vdW": 0.0, "RPBE": 0.0}, {"member": "Ru(0001)", "note": "On a rigid slab the saddle has no imaginary mode, so its lowest one is left out of the rates.", "rev-vdW-DF2": 0.03, "r²SCAN+rVV10": 0.01, "optB88-vdW": 0.05, "RPBE": 0.07}, {"member": "RuAl(100)", "rev-vdW-DF2": 1.05, "r²SCAN+rVV10": 1.26, "optB88-vdW": 1.03, "RPBE": 1.13}, {"member": "RuAl(110)", "rev-vdW-DF2": 0.46, "r²SCAN+rVV10": 0.55, "optB88-vdW": 0.42, "RPBE": 0.32}]}]}